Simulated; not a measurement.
{"formula": "SrBSe3", "space_group": "P2_1/c", "property": "Bader charges", "method": {"name": "r²SCAN+rVV10, with Bader's analysis of the density", "program": "our DFT code", "known_error": "In our tests on over 100 crystals, our DFT code's and VASP's mean charges of an element differed by 0.01 e in the median, and by about 0.3 e at most, in perchlorates, where our DFT code's match a calculation with all the electrons."}, "notes": ["Sites are numbered by element in the order of the structure's list, and are given only where an element's atoms differ by 0.05 e or more.", "A Bader charge is not an oxidation state: in a salt it's usually smaller, and in an alloy it also counts how the atoms share the space.", "Our own script averages the atoms' charges, and gives any maximum of the density on a bond between two like atoms of a non-metal or metalloid to those atoms.", "The remaining notes are on the crystal's structure and ground state.", "The gap in r²SCAN+rVV10 is typically 20 to 30% too narrow, by our tests."], "structure": {"cell": {"a": 7.917, "b": 7.022, "c": 11.69, "beta": 129.23}, "sites": [["Sr", "4e", 0.2258, 0.2137, 0.1373], ["B", "4e", 0.3125, 0.7265, 0.4998], ["Se", "4e", 0.1405, 0.5207, 0.3669], ["Se", "4e", 0.2595, 0.6726, 0.1298], ["Se", "4e", 0.4307, 0.1631, 0.4762]], "relaxed_in": "r²SCAN+rVV10", "starting_structure": "a calculated one from the Alexandria database"}, "values": {"mean_charges_e": {"Sr": 1.54, "B": 0.87, "Se": -0.8}, "charges_of_unlike_sites_e": {"Se1": -0.91, "Se2": -1.0, "Se3": -0.5}, "mean_basin_volumes_Å3": {"Sr": 19.9, "B": 8.5, "Se": 32.5}}, "ground_state": {"method": "r²SCAN+rVV10", "program": "our DFT code", "energy_above_hull_meV_per_atom": 80, "magnetic_order": "none"}, "run_times": {"this_property": ["Our DFT code, r²SCAN+rVV10 single point with Bader charges (20 atoms, 80 k-points): 25 s on 16 vCPUs (AMD EPYC)."]}}